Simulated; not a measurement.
{"formula": "CdO", "space_group": "P6_3mc", "property": "phonon spectrum", "method": {"name": "harmonic phonons by finite displacements in r²SCAN", "program": "The DFT code for the forces and phonopy 4.13 for the interpolation, with our own scripts for the force constants and sums", "known_error": "In our tests of r²SCAN on insulators without moments, the highest optical frequency at Γ, without any longitudinal shift, was typically 1.3% from the measured one (91 crystals) and the entropy at 298 K 1.2% (62), with nine in ten within about 6 and 4%, but one soft polar mode was 30% too low."}, "notes": ["The force constants are from frozen waves at 4 distinct wavevectors, on a superlattice that is at least 7 Å across.", "On a superlattice under 10 Å across the displacements may be off by 5% or more, since it has few of the long waves on which they rest.", "The sums over the modes are given whether or not the crystal survives to each temperature, and leave out anharmonicity and thermal expansion.", "An instability between the calculated wavevectors could be missed, as could a weak one to a uniform strain.", "The Debye temperature is that of a Debye spectrum with the same mean frequency, and can lie far from the usual one, which rests on the sound waves.", "The dispersion's lines are in the reciprocal axes of the conventional cell, and run from Γ up to the wave that doubles the primitive cell. A point with * is interpolated, which is least sure for the lowest branches, and can make a real mode imaginary. On a superlattice under 10 Å across, a low mode with * can be off by half or more, as one was in our test of HfVGe. Without the LO–TO splitting, its longitudinal modes may be too low at ζ = 0, and any interpolated point is less sure.", "The remaining notes are on the crystal's structure and ground state.", "The gap of an oxide of Zn, Cd, In or tetravalent Sn in r²SCAN is often half the real one."], "caution": "Some of these results are doubtful; see the notes after them.", "structure": {"cell": {"a": 3.652, "c": 5.626}, "sites": [["Cd", "2b", "1/3", "2/3", 0], ["O", "2b", "1/3", "2/3", 0.3947]], "relaxed_in": "r²SCAN", "starting_structure": "a calculated one from the Open Quantum Materials Database"}, "values": {"has_imaginary_modes": false, "highest_frequency_cm-1": 478, "optical_frequencies_at_gamma_cm-1": [59, 59, 165, 303, 357, 357, 383, 383, 436], "frequencies_at_zone_boundary_cm-1": {"M": [44, 77, 83, 106, 160, 177, 350, 389, 393, 421, 470, 476], "A": [44, 44, 44, 44, 115, 115, 371, 371, 371, 371, 440, 440], "L": [55, 55, 68, 68, 182, 182, 365, 365, 406, 406, 476, 476]}, "dispersion_cm-1": {"(ζ, 0, 0)": {"ζ = 0": [0, 0, 0, 59, 59, 165, 303, 357, 357, 383, 383, 436], "ζ = 1/8*": [17, 18, 63, 64, 88, 162, 307, 362, 375, 389, 397, 432], "ζ = 1/4*": [31, 41, 72, 115, 119, 162, 320, 373, 402, 416, 418, 433], "ζ = 3/8*": [40, 64, 80, 116, 148, 172, 338, 385, 403, 415, 454, 463], "ζ = 1/2": [44, 77, 83, 106, 160, 177, 350, 389, 393, 421, 470, 476]}, "(ζ, ζ, 0)": {"ζ = 0": [0, 0, 0, 59, 59, 165, 303, 357, 357, 383, 383, 436], "ζ = 1/6*": [47, 51, 88, 117, 124, 162, 326, 385, 405, 413, 430, 438], "ζ = 1/4*": [69, 78, 104, 116, 150, 166, 349, 392, 414, 428, 456, 460], "ζ = 1/3*": [86, 86, 94, 133, 158, 158, 371, 371, 441, 444, 444, 464], "ζ = 1/2": [44, 77, 83, 106, 160, 177, 350, 389, 393, 421, 470, 476]}, "(0, 0, ζ)": {"ζ = 0": [0, 0, 0, 59, 59, 165, 303, 357, 357, 383, 383, 436], "ζ = 1/8*": [13, 13, 36, 58, 58, 160, 321, 358, 358, 382, 382, 442], "ζ = 1/4*": [24, 24, 55, 55, 68, 147, 361, 361, 363, 380, 380, 451], "ζ = 3/8*": [35, 35, 50, 50, 95, 132, 366, 366, 376, 376, 408, 454], "ζ = 1/2": [44, 44, 44, 44, 115, 115, 371, 371, 371, 371, 440, 440]}}, "density_of_states": {"bin_width_cm-1": 25, "percent_of_modes": [1, 8, 12, 9, 6, 3, 10, 2, 0, 0, 0, 0, 1, 2, 8, 11, 10, 7, 10, 0]}, "mean_frequency_cm-1": 253, "mean_frequency_by_element_cm-1": {"Cd": 120, "O": 387}, "debye_temperature_of_the_mean_frequency_K": 486, "widest_gap_cm-1": 119, "branch_groups": [{"branches": 6, "range_cm-1": [0, 184], "kinetic_energy_percent": {"Cd": 93}}, {"branches": 6, "range_cm-1": [303, 478], "kinetic_energy_percent": {"O": 93}}], "zero_point_energy_meV_per_atom": 47.1, "vibrational_free_energy_meV_per_atom": {"50 K": 46, "100 K": 42, "200 K": 25, "298 K": -1, "600 K": -121, "1000 K": -336}, "vibrational_entropy_J_per_K_mol_atoms": {"50 K": 4.8, "100 K": 11.1, "200 K": 21.5, "298 K": 29.4, "600 K": 45.4, "1000 K": 57.8}, "isochoric_heat_capacity_J_per_K_mol_atoms": {"50 K": 7.0, "100 K": 11.6, "200 K": 18.2, "298 K": 21.3, "600 K": 23.9, "1000 K": 24.6}, "isochoric_specific_heat_at_298_K_J_per_g_K": 0.332, "mean_on_site_force_constant_N_per_m": {"Cd": 144, "O": 149}, "rms_displacement_along_one_axis_at_298_K_Å": {"Cd": 0.121, "O": 0.12}, "rms_displacement_along_one_axis_at_0_K_Å": {"Cd": 0.043, "O": 0.06}, "rms_displacement_by_axis_at_298_K_Å": {"Cd": {"c": 0.133, "perpendicular to c": 0.115}, "O": {"c": 0.132, "perpendicular to c": 0.113}}}, "measured": ["Measured on CdO (NaCl structure, Fm-3m): Debye temperature 255 K (diffraction, divalent-ion scattering factors, X-ray Debye-Waller factors).", "Measured on CdO (cubic, Fm-3m): Debye temperature 415 K.", "Measured on CdO (NaCl type, Fm-3m): Debye temperature 255 K (298 K, diffraction, X-ray Debye-Waller factors).", "Measured on CdO (Fm-3m): heat capacity 43.43 J/(mol K), or 21.71 J/(K·mol of atoms).", "Measured on CdO (Fm-3m): heat capacity 43.4 J/(mol K) (298.15 K, evaluated compilation).", "Measured on CdO (Fm-3m): heat capacity 21.71 J/(K·mol of atoms).", "Measured on CdO (rocksalt, Fm-3m): highest zone-centre phonon 262 cm⁻¹ (infrared measurements).", "Measured on CdO (rock-salt): standard entropy 54.8 J/(mol K), or 27.4 J/(K·mol of atoms) (298 K).", "Measured on CdO (monteponite, Fm-3m): standard entropy 54.8 J/(mol K) (298.15 K).", "Measured on CdO (monteponite, Fm-3m): standard entropy 54.8 J/(mol K), or 27.4 J/(K·mol of atoms) (298.15 K)."], "ground_state": {"method": "r²SCAN", "program": "dft", "energy_above_hull_meV_per_atom": 78, "magnetic_order": "none"}, "notes_on_the_results": {"notes": ["With so small a gap the electrons are smeared by 0.15 eV, as a metal's are, which can put some of them across it.", "The band gap in r²SCAN is too small for Born charges, so the LO–TO splitting is left out near Γ, and the top of each band of modes may be too low. So may the highest frequency, and any gap between the bands may be too wide or not be real.", "The zone's boundary is listed only where a wave doubles the cell. The softest mode there has 90% of its kinetic energy on Cd and 10% on O, and moves the atoms mostly perpendicular to c. Cd moves furthest.", "The remaining notes are on the crystal's structure and ground state.", "The crystal's relaxation began in space group Cmc2_1 with 4 atoms in the primitive cell, and ended within 0.03 Å of the higher symmetry of space group P6_3mc.", "Started from a learned potential's guess instead, DFT relaxes the crystal into another form, with space group P6_3/mmc and 15.32 Å³ per atom, which is 30 meV per atom lower.", "The crystal lies 78 meV per atom above another structure of this formula, a measured one (COD 9006671) in space group Fm-3m."]}, "run_times": {"this_property": ["r²SCAN single point (4 atoms, 2,560 k-points): 20 s on 4 vCPUs (AMD EPYC).", "r²SCAN single point, 14 runs: from 18 s to 44 s (both of those: 8 atoms, 1,280 k-points) on 16 vCPUs (AMD EPYC), summing to 6.6 min.", "phonopy, phonon spectrum and thermal properties from given force constants (4 atoms): 2 s on 4 vCPUs (AMD EPYC).", "phonopy, phonon density of states from given force constants (4 atoms): 2 s on 4 vCPUs (AMD EPYC).", "phonopy, phonon dispersion from given force constants (4 atoms): 1 s on 4 vCPUs (AMD EPYC).", "Together these used 1.8 vCPU-hours."]}}